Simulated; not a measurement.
{"material": "amorphous Sb₅₆Te₄₄", "family": "selector and phase-change alloys", "design": {"base": "Te", "second": "Sb", "second_percent": 56, "third": null, "third_percent": 0, "fourth": null, "fourth_percent": 0}, "nominal_atomic_percent": {"Sb": 56.0, "Te": 44.0}, "method": "One cell of this glass, which learned potentials quenched from the melt and DFT then relaxed. One cell's values scatter about the glass's. The melts were cooled under a load, which was chosen to bring six trial glasses near their measured densities. So fast a quench leaves more disorder than a real glass has, and the composition may really crystallise or unmix. VASP then calculated the cells in r²SCAN+rVV10 at one k-point, without spin. A learned potential proposes how the ions follow a strain or a field, and directions in which it slides are pinned. That can leave one cell's modulus a fifth too high. The moduli are Voigt's averages, an upper bound. Neighbours are counted within 0.4 Å of the sum of their covalent radii but not across four-membered rings, and their means are over the atoms. The mean bond length averages each kind of bond's median. The formation energy is from the elements' crystals and molecules, with no correction. The electrons' responses are plain r²SCAN's. The spectrum is of independent electrons on a finer mesh, with the empty bands raised by HSE06's shift. Tauc's line is fitted where α is 100,000 to 400,000 per cm. The index is at 1550 nm, from that spectrum alone. The index leaves out the defects' absorption, below the Tauc gap or under 0.25 eV in r²SCAN. A nearly gapless cell's index can be a fifth from the others'.", "check_against_measurements": {"summary": "Against measurements on chalcogenide films and glasses, this method's mean error, and its root-mean-square error in a change, were: density 3% low and 4% (32 cases, and 1 with no value); Young's modulus 14% low and 20% (32 cases); index 7% high and 11% (18 cases); dielectric constant κ 4% high and 24% (8 cases, and 2 with no value); Tauc gap 22% low and 29% (27 cases). Over amorphous materials of all sorts, they were 1% high and 2% for 50 bond lengths, and 1% high and 13% for 53 coordination numbers. Between like materials the Tauc gap did no better than predicting no change. There were too few cases to judge dielectric constant κ. No formation energy or thermal conductivity was compared.", "properties": {"density": {"bar": "met", "least_change_taken_as_resolved": "10%"}, "Young's modulus": {"bar": "missed, with an error in a change of 20%, against a bar of 13% and 44% for predicting no change", "least_change_taken_as_resolved": "22%"}, "refractive index": {"bar": "missed, with an error in a change of 11%, against a bar of 3.5% and 22% for predicting no change", "least_change_taken_as_resolved": "13%"}, "mean bond length": {"bar": "missed, with an error in a change of 2.7% among films, against a bar of 2% and 22% for predicting no change", "least_change_taken_as_resolved": "4%"}, "mean coordination number": {"bar": "missed, with an error in a change of 13% (15% among films), against a bar of 10% and 69% for predicting no change", "least_change_taken_as_resolved": "17%"}}, "failed": {"Tauc gap, between like materials": "an error in a change of 29%, against a bar of 9% and 24% for predicting no change"}}, "atoms_in_the_cell": {"Sb": 56, "Te": 44}, "density_g_per_cm3": 5.928, "youngs_modulus_gpa": 23.983, "mean_coordination": 2.8, "mean_bond_length_angstrom": 2.898, "formation_energy_ev_per_atom": 0.044, "refractive_index": 5.71, "tauc_gap_ev": 0.504, "bulk_modulus_gpa": 17.395, "shear_modulus_gpa": 9.441, "electronic_dielectric_constant": 24.41, "hse06_gap_between_levels_at_gamma_ev": 0.725, "failures": [], "structure_from_the_learned_potential": {"cubic_cell_side_angstrom": 14.874, "positions_angstrom": {"Sb": [[3.243, 7.089, 11.498], [2.19, 5.761, 9.124], [13.425, 2.509, 4.939], [7.526, 10.926, 0.927], [11.844, 0.067, 14.573], [11.015, 3.115, 11.745], [6.011, 10.155, 5.772], [5.86, 5.103, 1.815], [12.463, 12.771, 3.776], [14.521, 14.733, 5.572], [14.217, 6.609, 5.35], [3.252, 2.82, 11.945], [0.878, 6.565, 13.065], [9.581, 11.351, 12.047], [0.711, 8.474, 8.487], [1.256, 0.223, 10.988], [8.275, 10.692, 4.084], [1.793, 4.575, 2.958], [4.104, 1.222, 1.578], [6.691, 1.368, 8.144], [4.073, 6.195, 6.345], [9.039, 2.235, 0.401], [2.0, 2.293, 14.673], [5.329, 0.795, 12.348], [5.222, 7.629, 8.623], [1.368, 11.859, 1.783], [5.731, 12.842, 2.231], [1.242, 7.476, 3.356], [2.898, 13.229, 7.599], [10.943, 7.762, 7.788], [11.343, 6.168, 14.193], [8.827, 2.663, 5.188], [4.998, 5.091, 12.655], [8.864, 11.322, 8.377], [8.123, 6.431, 5.03], [11.645, 7.443, 11.578], [3.837, 0.676, 5.986], [12.922, 9.273, 1.043], [14.844, 2.117, 2.39], [7.19, 8.017, 12.788], [6.391, 12.579, 7.316], [9.559, 14.33, 1.376], [10.381, 11.567, 5.864], [13.889, 10.948, 7.602], [4.989, 11.494, 12.638], [9.056, 4.843, 13.015], [6.102, 5.027, 9.939], [12.573, 13.165, 10.394], [0.047, 10.727, 14.291], [9.456, 0.816, 7.481], [8.307, 13.857, 5.578], [2.565, 10.038, 11.824], [12.94, 5.924, 9.439], [12.246, 9.316, 5.748], [12.15, 2.649, 1.228], [9.69, 0.806, 12.809]], "Te": [[12.406, 5.675, 3.405], [9.595, 8.888, 14.062], [11.111, 3.847, 8.807], [6.73, 10.034, 10.809], [2.381, 8.488, 5.977], [7.317, 2.26, 10.78], [0.919, 14.564, 13.693], [3.796, 13.339, 0.182], [14.218, 6.423, 1.288], [4.166, 11.078, 3.72], [14.399, 10.126, 3.342], [9.406, 13.624, 10.069], [7.862, 12.995, 13.79], [9.456, 8.268, 3.357], [8.754, 6.452, 10.663], [6.935, 3.959, 6.916], [13.091, 3.816, 13.662], [1.975, 8.699, 14.778], [11.503, 10.043, 9.685], [13.385, 1.024, 10.545], [2.28, 0.13, 3.709], [1.399, 0.888, 7.628], [5.38, 9.412, 14.835], [6.235, 2.749, 14.803], [6.791, 0.908, 4.071], [1.151, 11.805, 5.789], [10.843, 5.159, 6.109], [14.336, 8.599, 11.528], [2.96, 5.192, 0.405], [10.927, 11.431, 1.777], [0.602, 12.398, 10.313], [4.414, 3.452, 3.65], [14.23, 13.914, 1.742], [12.101, 12.224, 13.128], [11.043, 0.492, 3.711], [3.127, 9.971, 8.974], [8.069, 8.258, 7.528], [8.563, 4.583, 2.728], [0.209, 4.378, 10.679], [4.409, 13.751, 10.519], [3.834, 3.3, 9.001], [0.671, 4.111, 6.068], [5.477, 7.293, 4.035], [12.471, 13.691, 7.305]]}}, "structure_relaxed_by_dft": {"cubic_cell_side_angstrom": 15.158, "positions_angstrom": {"Sb": [[3.329, 6.95, 11.867], [2.591, 6.145, 9.184], [13.731, 2.721, 5.178], [7.663, 11.107, 0.898], [12.287, 15.114, 14.757], [11.301, 2.996, 11.854], [6.109, 10.56, 5.746], [5.651, 5.051, 1.853], [12.633, 12.931, 3.901], [14.614, 15.157, 5.836], [14.311, 6.88, 5.368], [3.223, 2.629, 12.394], [0.691, 6.335, 12.852], [9.638, 11.325, 12.25], [0.866, 8.835, 8.17], [1.544, 14.988, 11.306], [8.515, 10.958, 4.171], [1.993, 4.663, 3.526], [4.238, 1.251, 1.571], [6.763, 1.526, 7.911], [3.922, 6.776, 5.987], [9.664, 2.405, 0.591], [2.005, 2.103, 14.992], [5.434, 0.691, 12.623], [4.991, 7.816, 8.47], [0.992, 11.86, 1.351], [6.41, 13.32, 2.311], [1.16, 7.707, 3.379], [2.915, 13.702, 7.565], [11.197, 8.19, 8.02], [11.731, 6.171, 14.224], [9.2, 3.165, 5.421], [5.022, 4.71, 13.294], [8.94, 11.492, 8.606], [8.042, 6.8, 5.056], [11.943, 7.443, 11.605], [3.677, 0.969, 6.049], [12.913, 9.205, 1.166], [0.33, 2.34, 2.881], [7.434, 7.827, 12.919], [6.608, 12.813, 7.472], [9.99, 14.694, 1.38], [10.474, 11.82, 6.119], [14.182, 11.277, 7.76], [5.014, 11.237, 12.984], [9.367, 4.864, 13.178], [6.113, 4.716, 10.493], [12.816, 13.55, 10.663], [14.658, 10.562, 14.348], [9.626, 0.678, 7.777], [8.471, 14.169, 5.696], [2.579, 9.748, 12.146], [13.304, 5.995, 9.448], [12.434, 9.698, 5.885], [12.528, 2.523, 1.098], [9.968, 0.898, 13.266]], "Te": [[12.814, 5.738, 3.279], [9.76, 9.112, 14.031], [11.446, 4.002, 8.652], [6.707, 9.921, 11.106], [2.387, 9.21, 5.724], [7.356, 2.191, 10.874], [1.287, 14.571, 14.073], [4.442, 13.899, 0.315], [14.564, 6.656, 1.199], [4.471, 11.933, 3.822], [14.663, 10.187, 3.223], [9.452, 14.153, 10.049], [7.937, 12.958, 13.928], [9.589, 8.462, 3.433], [8.927, 6.453, 10.824], [7.314, 4.233, 7.263], [13.282, 3.754, 13.811], [1.751, 8.81, 14.867], [11.951, 10.342, 9.783], [13.786, 0.977, 11.249], [2.089, 0.201, 3.782], [1.316, 0.966, 7.85], [5.479, 9.49, 0.038], [6.328, 2.711, 0.045], [6.726, 1.091, 4.789], [1.134, 12.359, 5.824], [11.069, 5.379, 6.161], [14.641, 8.518, 11.471], [2.919, 5.16, 0.794], [11.101, 11.609, 1.929], [0.442, 12.469, 10.691], [4.619, 3.691, 4.127], [14.477, 14.068, 1.979], [12.094, 12.341, 13.319], [11.25, 0.303, 3.828], [3.274, 10.093, 9.086], [8.393, 8.589, 7.679], [8.596, 4.617, 3.083], [0.163, 4.388, 10.701], [4.361, 13.951, 10.771], [3.913, 3.598, 9.046], [0.417, 4.5, 6.468], [5.579, 7.721, 3.843], [12.643, 14.175, 7.567]]}}, "run_times": ["melt and quench on a learned NEP in LAMMPS, and an anneal on PET-MAD-S 1.6, 6 runs (100 atoms): 803 to 1,059 s each on 4 vCPUs (Intel Xeon).", "r²SCAN+rVV10 relaxation in VASP, 6 runs (100 atoms): 669 to 1,993 s each on 16 vCPUs (AMD EPYC).", "r²SCAN response to a field in VASP, with no result, 2 runs: 151 to 11,154 s each on 16 vCPUs (AMD EPYC).", "r²SCAN+rVV10 elastic constants in VASP, 6 runs (100 atoms): 903 to 1,572 s each on 16 vCPUs (AMD EPYC, Intel Xeon).", "HSE06 levels in VASP, 4 runs (100 atoms): 135 to 190 s each on 16 vCPUs (AMD EPYC, Intel Xeon).", "r²SCAN optical spectrum in VASP, 4 runs (100 atoms): 480 to 791 s each on 16 vCPUs (AMD EPYC, Intel Xeon).", "r²SCAN response to a field in VASP, 2 runs (100 atoms): 4,506 to 9,052 s each on 16 vCPUs (AMD EPYC).", "r²SCAN+rVV10 force constants in VASP (100 atoms): 1,044 s on 16 vCPUs (AMD EPYC)."]}